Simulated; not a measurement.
{"formula": "Ca2CuAl7", "space_group": "P-4m2", "property": "plasma frequency and Fermi velocity", "method": {"name": "r²SCAN", "program": "The DFT code and BoltzTraP2 26.3.1", "known_error": "In our tests on 28 metals, its plasma frequencies missed the measured ones by 13% in the median and were mostly too high, most of all in the magnets Fe and FeSn, at 1.7 and 2.6 times the measured."}, "notes": ["BoltzTraP2 interpolated the bands from 1632 irreducible k-points. The sums over the Fermi surface are at 300 K, without spin–orbit coupling. The plasma frequency is Drude's, unscreened. All electrons are taken to have one mean free path λ, which isn't calculated. Correlations that make electrons heavier are left out."], "values": {"plasma_frequency_eV": 4.25, "rms_fermi_velocity_1e5_m_per_s": 8.13, "resistivity_times_mean_free_path_1e-16_ohm_m2": 23.2, "lowest_plasma_frequency_eV": 1.71, "highest_plasma_frequency_eV": 5.07, "resistivity_times_mean_free_path_along_best_axis_1e-16_ohm_m2": 16.7, "resistivity_times_mean_free_path_along_worst_axis_1e-16_ohm_m2": 110}, "structure": {"cell": {"a": 4.208, "c": 11.324}, "sites": [["Ca", "2g", 0, 0.5, 0.2387], ["Cu", "1a", 0, 0, 0], ["Al", "1b", 0.5, 0.5, 0], ["Al", "1c", 0.5, 0.5, 0.5], ["Al", "1d", 0, 0, 0.5], ["Al", "2g", 0, 0.5, 0.6437], ["Al", "2g", 0, 0.5, 0.8712]], "relaxed_in": "r²SCAN", "starting_structure": "a calculated one from the Alexandria database"}, "ground_state": {"method": "r²SCAN", "program": "dft", "energy_above_hull_meV_per_atom": 50, "magnetic_order": "none"}, "notes_on_the_results": {"notes": ["The plasma frequency is 5.07 eV in the ab plane and 1.71 along c, with a root mean square of 4.25. On their own k-mesh, these sums have 0.21 states per eV and atom at the Fermi level.", "The resistivity times λ is 16.7 × 10⁻¹⁶ Ω m² in the ab plane and 110 along c, with a harmonic mean of 23.2."]}, "run_times": {"this_property": ["r²SCAN single point with band energies (10 atoms, 256 k-points, bands at 50 k-points): 14 s on 4 vCPUs (AMD EPYC).", "r²SCAN single point with band energies, 8 runs (10 atoms, 256 k-points): from 8 s (bands at 105 k-points) to 27 s (bands at 1,632 k-points) on 16 vCPUs, summing to 2.1 min.", "BoltzTraP2, band interpolation and Boltzmann transport, 5 runs (10 atoms, 6 bands): from 4 s (50 irreducible k-points) to 23 s (1,632 irreducible k-points) on 4 vCPUs (AMD EPYC), summing to 47 s.", "Together these used 38 vCPU-minutes."]}}